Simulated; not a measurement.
{"formula": "KNaBa2(BO3)2", "space_group": "C2/m", "property": "refractive index and optical absorption", "method": {"name": "r²SCAN by independent particles, moved to HSE06's gap, without excitons, local fields, phonons or spin–orbit coupling", "program": "dft", "known_error": "In our tests on 54 crystals with direct gaps over 1.2 eV, it missed the refractive index measured below the gap by 3% on average, while Abbe numbers were about a quarter too high, and absorption near the edge was often only half the measured."}, "notes": ["The remaining notes are on the crystal's structure and ground state.", "The gap in r²SCAN is typically 20 to 30% too narrow, by our tests."], "structure": {"cell": {"a": 9.714, "b": 5.589, "c": 6.526, "beta": 100.76}, "sites": [["K", "2a", 0, 0, 0], ["Na", "2c", 0, 0, 0.5], ["Ba", "4i", 0.3296, 0, 0.2683], ["B", "4i", 0.3384, 0, 0.7338], ["O", "4i", 0.222, 0, 0.8279], ["O", "8j", 0.1032, 0.2877, 0.3187]], "relaxed_in": "r²SCAN", "starting_structure": "a calculated one from the Open Quantum Materials Database"}, "values": {"refractive_index_at_long_wavelengths": 1.7, "electronic_permittivity": 2.88, "refractive_index_at_589_nm": 1.72, "refractive_index_at_589_nm_by_polarisation": {"at 31° from c": 1.69, "along b": 1.73, "at 21° from a": 1.73}, "birefringence_at_long_wavelengths": 0.037, "birefringence_at_589_nm": 0.039, "abbe_number": 56, "onset_of_direct_absorption_at_1_per_μm_eV": 5.98, "onset_above_band_gap_eV": 0.86, "onset_of_direct_absorption_at_10_per_μm_eV": 7.2, "direct_absorption_at_589_nm_per_μm": 0, "efficiency_of_an_ideal_solar_cell_0.5_μm_thick_by_direct_absorption_percent": 0.0}, "ground_state": {"method": "r²SCAN", "program": "dft", "energy_above_hull_meV_per_atom": 0, "magnetic_order": "none"}, "notes_on_the_results": {"notes": ["Every transition is moved up by 1.12 eV, which makes the least direct gap 5.26 eV, as in HSE06. The band gap in HSE06 is 5.13 eV, and without phonons nothing is absorbed between the two.", "The transition across r²SCAN's least direct gap, at Γ, is forbidden or nearly so: its Kane energy 2|p|²/m is under 0.01 eV. The first transition at that point whose mean Kane energy is 1 eV or more lies 2.77 eV higher.", "Direct absorption that is under 1 per μm, but can still matter in a thick piece, begins at the least direct gap of 5.26 eV.", "Some polarisation reaches 1 per μm at 5.84 eV, and at 6.70 eV all of them do, a spread of 0.86 eV. The first polarisation lies along b and the last at 4° from c, 90° apart.", "Up to 12 eV, the mean ε₂, smoothed by 0.1 eV, has peaks of 4.1 at 8.7 eV and 4.0 at 9.6 eV.", "The onsets share the error of HSE06's gap. In our tests on crystals other than halides to which it gave 4 to 6 eV, HSE06 missed 14 measured band gaps by 0.4 eV on average, nearly always too narrow, and 28 edges of absorption by as much, either way."]}, "run_times": {"this_property": ["HSE06 single point with band energies (12 atoms, 36 k-points, bands at 3 k-points): 13 s on 16 vCPUs (Intel Xeon).", "r²SCAN single point with independent-particle optics (12 atoms, 100 k-points, 88 bands, k·p interpolation between the k-points): 39 s on 4 vCPUs (AMD EPYC).", "r²SCAN single point with independent-particle optics (12 atoms, 100 k-points, 1 k-point for the optics, 32 empty bands): 15 s on 4 vCPUs (AMD EPYC).", "Together these used 7.1 vCPU-minutes."]}}